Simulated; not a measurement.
{"formula": "GdAu2In", "space_group": "Fm-3m", "property": "Bader charges", "method": {"name": "r²SCAN, with Bader's analysis of the density", "program": "our DFT code", "known_error": "In our tests on over 100 crystals, our DFT code's and VASP's mean charges of an element differed by 0.01 e in the median, and by about 0.3 e at most, in perchlorates, where our DFT code's match a calculation with all the electrons."}, "notes": ["A Bader charge is not an oxidation state: in a salt it's usually smaller, and in an alloy it also counts how the atoms share the space.", "Our own script averages the atoms' charges, and gives any maximum of the density on a bond between two like atoms of a non-metal or metalloid to those atoms.", "Electrons between the atoms, as in an electride, count as an atom's unless the density has a maximum there.", "The values leave out spin–orbit coupling.", "The remaining notes are on the crystal's structure and ground state.", "r²SCAN can choose the wrong magnetic order in a metal."], "caution": "The crystal's structure or ground state is in some doubt; see the notes after the results.", "values": {"mean_charges_e": {"Gd": 1.66, "Au": -1.03, "In": 0.41}, "mean_basin_volumes_Å3": {"Gd": 16.4, "Au": 24.8, "In": 19.6}}, "structure": {"cell": {"a": 6.996}, "sites": [["Gd", "4a", 0, 0, 0], ["Au", "8c", 0.25, 0.25, 0.25], ["In", "4b", 0.5, 0.5, 0.5]], "relaxed_in": "r²SCAN", "starting_structure": "a measured one from the Crystallography Open Database"}, "ground_state": {"method": "r²SCAN", "program": "our DFT code", "energy_above_hull_meV_per_atom": 0, "magnetic_order": "antiferromagnetic", "kind_of_order_is_decided_in_this_method": false}, "notes_on_the_results": {"notes": ["The remaining notes are on the crystal's structure and ground state.", "The magnetic order is undecided, since the lowest states are too close to rank with confidence."]}, "run_times": {"this_property": ["Our DFT code, r²SCAN single point with Bader charges (8 atoms, 1,728 k-points, spin-polarised): 45 s on 16 vCPUs (AMD EPYC)."]}}